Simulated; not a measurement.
{"formula": "Re2Co21B6", "space_group": "Fm-3m", "property": "Bader charges", "method": {"name": "r²SCAN, with Bader's analysis of the density", "program": "our DFT code", "known_error": "In our tests on over 100 crystals, our DFT code's and VASP's mean charges of an element differed by 0.01 e in the median, and by about 0.3 e at most, in perchlorates, where our DFT code's match a calculation with all the electrons."}, "notes": ["Sites are numbered by element in the order of the structure's list, and are given only where an element's atoms differ by 0.05 e or more.", "A Bader charge is not an oxidation state: in a salt it's usually smaller, and in an alloy it also counts how the atoms share the space.", "Our own script averages the atoms' charges, and gives any maximum of the density on a bond between two like atoms of a non-metal or metalloid to those atoms.", "Electrons between the atoms, as in an electride, count as an atom's unless the density has a maximum there.", "The values leave out spin–orbit coupling.", "The remaining notes are on the crystal's structure and ground state.", "r²SCAN puts the magnetic metals Cr, Fe and Co too low in energy beside many of their compounds, so one that has been made can seem unstable, most of all where that element is among its competing phases.", "r²SCAN can give a metal moments that are too large, or that the real one lacks, and can choose the wrong order."], "structure": {"cell": {"a": 10.379}, "sites": [["Re", "8c", 0.25, 0.25, 0.25], ["Co", "4a", 0, 0, 0], ["Co", "32f", 0.3815, 0.3815, 0.3815], ["Co", "48h", 0, 0.1711, 0.1711], ["B", "24e", 0.2755, 0, 0]], "relaxed_in": "r²SCAN", "starting_structure": "a measured one from the Crystallography Open Database"}, "values": {"mean_charges_e": {"Re": 0.23, "Co": 0.1, "B": -0.42}, "charges_of_unlike_sites_e": {"Co1": 0.31, "Co2": 0.03, "Co3": 0.13}, "mean_basin_volumes_Å3": {"Re": 15.2, "Co": 9.8, "B": 7.2}}, "ground_state": {"method": "r²SCAN", "program": "our DFT code", "energy_above_hull_meV_per_atom": 34, "magnetic_order": "ferromagnetic"}, "run_times": {"this_property": ["Our DFT code, r²SCAN single point with Bader charges (29 atoms, 7×7×7 k-mesh, spin-polarised): 5.0 min on 16 vCPUs (AMD EPYC)."]}}